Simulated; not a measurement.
{"formula": "Li2Pb2US6", "space_group": "C2/m", "property": "electric field gradients and quadrupole couplings", "method": {"name": "r²SCAN+rVV10", "program": "dft", "known_error": "In our tests on 74 crystals, 83 quadrupole couplings of various elements lay typically 10% from the measured ones, and within 25% four times in five, though small ones can be far off."}, "notes": ["The gradients are for atoms at rest. Vzz is the tensor's principal value of largest size. A coupling is the size of eQVzz/h, for the isotope's tabulated quadrupole moment Q (Stone, IAEA, INDC(NDS)-0833, 2021). A site's number counts its element's sites in the structure's order. The gradients are calculated with harder PAW data than usual, which can change the gradients at elements other than U by about a tenth.", "Spin–orbit coupling is left out, which can move the gradients at and beside Pb and U. In our tests it moved some heavy elements' by next to nothing, and Bi's in Bi₂Se₃ by over half.", "The remaining notes are on the crystal's structure and ground state.", "Without spin–orbit coupling, the gap in r²SCAN+rVV10 of a compound of Pb, Bi or Po can be far wider than the real one, as it is in PbTe and Bi₂Te₃.", "With spin–orbit coupling a gap in r²SCAN+rVV10 is usually too narrow, so it needn't be nearer the real one than the gap without."], "values": {"sites": {"Li": {"Vzz_1e21_V_per_m2": -0.092, "asymmetry": 0.49, "isotope": "7Li", "quadrupole_coupling_size_MHz": 0.089, "highest_NQR_line_MHz": 0.046}, "Pb": {"Vzz_1e21_V_per_m2": 10.9, "asymmetry": 0.15}, "U": {"Vzz_1e21_V_per_m2": 8.23, "asymmetry": 0.21, "Vzz_axis": "at 69° to its shortest bond (to S)"}, "S1": {"Vzz_1e21_V_per_m2": -2.66, "asymmetry": 0.21, "isotope": "33S", "quadrupole_coupling_size_MHz": 4.46, "highest_NQR_line_MHz": 2.25}, "S2": {"Vzz_1e21_V_per_m2": -3.12, "asymmetry": 0.32, "isotope": "33S", "quadrupole_coupling_size_MHz": 5.23, "highest_NQR_line_MHz": 2.66}}}, "structure": {"cell": {"a": 7.223, "b": 12.135, "c": 6.373, "beta": 107.47}, "sites": [["Li", "4g", 0, 0.1388, 0], ["Pb", "4h", 0, 0.3299, 0.5], ["U", "2c", 0, 0, 0.5], ["S", "4i", 0.2163, 0, 0.2546], ["S", "8j", 0.2109, 0.1516, 0.7441]], "relaxed_in": "r²SCAN+rVV10", "starting_structure": "a calculated one from the Alexandria database"}, "ground_state": {"method": "r²SCAN+rVV10", "program": "dft", "energy_above_hull_meV_per_atom": 60, "magnetic_order": "none"}, "run_times": {"this_property": ["r²SCAN+rVV10 single point with electric field gradients (11 atoms, 135 k-points, 800 eV cutoff): 50 s on 16 vCPUs (Intel Xeon)."]}}